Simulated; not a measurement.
{"formula": "CrAsO4", "space_group": "Pnma", "property": "surface energy and band edges", "of": {"face": "(1 0 0)", "termination": "As, with 3 O at 0.49 Å beneath it as cut"}, "method": {"name": "r²SCAN+U (U = 1 eV on Cr) on a slab, with HSE06 for the band edges that are marked so", "program": "dft"}, "notes": ["The cut breaks 6.7 As–O (1.74 Å) bonds per nm², for the two new faces together.", "With a U, the d or f electrons at a face may have several states, and no other was sought.", "The slab is bare and stoichiometric. A learned potential (PET-OMat) chose its cut and starting positions, from which r²SCAN+U relaxed it, with its middle held.", "The remaining notes are on the crystal's structure and ground state.", "A real form can lie above another if it is made at high pressure or temperature. DFT can also misrank two forms, as r²SCAN puts rutile above anatase, and hcp Co above bcc.", "In our tests on oxides, the gap in r²SCAN with a U missed measured ones by 0.5 eV on average, and was about as often too wide as too narrow.", "r²SCAN+U can choose the wrong magnetic order, or give one to a crystal that really has none."], "caution": "Some of these results are doubtful; see the notes after them.", "values": {"surface_energy_J_per_m2": null, "ionisation_energy_eV": null, "electron_affinity_eV": null}, "structure": {"cell": {"a": 8.991, "b": 6.28, "c": 4.778}, "sites": [["Cr", "4a", 0, 0, 0], ["As", "4c", 0.1807, 0.25, 0.4775], ["O", "4c", 0.1144, 0.25, 0.8162], ["O", "4c", 0.3707, 0.25, 0.4125], ["O", "8d", 0.1253, 0.0246, 0.3267]], "relaxed_in": "r²SCAN+U (U = 1 eV on Cr)", "starting_structure": "a calculated one from the Materials Project", "slab": {"atoms": 72, "thickness_A": 27.0, "surface_cell": {"a": 4.78, "b": 6.28, "gamma": 90.0}}}, "ground_state": {"method": "r²SCAN+U", "program": "dft", "energy_above_hull_meV_per_atom": 19, "magnetic_order": "ferromagnetic", "kind_of_order_is_decided_in_this_method": false}, "notes_on_the_results": {"notes": ["The slab, or the cell that it's set against, may not have kept the crystal's state of spins and orbitals, since the slab has under a quarter of that cell's gap. So its figures are unreliable, and none is given as a value.", "The remaining notes are on the crystal's structure and ground state.", "The crystal lies 19 meV per atom above another structure of this formula, one from our own calculations in space group Pbcn.", "The magnetic order is undecided, since the lowest states are too close to rank with confidence.", "The gap depends on the order: in r²SCAN+U and on the same k-points, another state, with opposed spins and no net moment, has a gap that is 0.28 eV wider."], "on_the_method": {"known_error": "None applies, since it gives no value."}}, "run_times": {"this_property": ["The learned potential PET-OMat, first guess at the structure, which DFT may not use (24 atoms): 9 s on 4 vCPUs (AMD EPYC).", "The learned potential PET-OMat, screening and relaxations of candidate slabs, 4 runs: from 2.1 min (at most 96 atoms, 1 face) to 12 min (at most 96 atoms, 12 faces) on 16 vCPUs (AMD EPYC), summing to 25 min.", "r²SCAN+U relaxation in a fixed cell, 8 runs (spin-polarised, cell with vacuum): from 45 s (48 atoms, 12 k-points, 6 steps) to 2.6 min (144 atoms, 4 k-points, 6 steps) on 16 vCPUs (AMD EPYC), summing to 11 min.", "r²SCAN+U single point, 17 runs (spin-polarised): from 16 s (24 atoms, 120 k-points) to 20 min (144 atoms, 42 k-points, cell with vacuum) on 16 vCPUs (AMD EPYC), summing to 42 min.", "r²SCAN+U single point (24 atoms, 60 k-points, spin-polarised): 24 s on 4 vCPUs (AMD EPYC).", "r²SCAN+U single point (24 atoms, 50 k-points, spin-polarised): 38 s on 4 vCPUs (Intel Xeon Platinum 8488C).", "r²SCAN+U single point with band energies, 4 runs (spin-polarised, cell with vacuum): from 2.4 min (72 atoms, 10 k-points, bands at 18 k-points) to 7.1 min (144 atoms, 9 k-points, bands at 14 k-points) on 16 vCPUs (AMD EPYC), summing to 15 min.", "r²SCAN+U single point with band energies (24 atoms, 32 k-points, bands at 1 k-point, spin-polarised): 23 s on 4 vCPUs (AMD EPYC).", "HSE06 single point with band energies (24 atoms, 32 k-points, bands at 1 k-point, spin-polarised): 68 s on 16 vCPUs (AMD EPYC).", "HSE06 single point, 4 runs (spin-polarised, cell with vacuum): from 2.9 min (48 atoms, 6 k-points) to 6.4 min (96 atoms, 4 k-points) on 16 vCPUs (AMD EPYC), summing to 17 min.", "Together these used 30 vCPU-hours.", "These runs were for 4 cuts of its faces together."]}}